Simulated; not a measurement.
{"series": "HF splitting across the bonds of organosilicate glass (SiCOH) with one methyl group to three Si", "what_changes": "the bond", "about": "These values are gathered from the members' own records, and the series may have further members that aren't given here. A pair of members is compared in the methods that have both. The methods disagree on it if two put it in opposite orders, each by more than any stated margin, and it's otherwise too close to tell if one is within that margin. Signs are counted likewise. A percentage is null where the mean size is within the margin. Agreement between methods doesn't show that they're right.", "quantities": [{"quantity": "the lowest top over the free gas, in eV", "methods_and_checks": ["Plane-wave PAW DFT in VASP 6.6.1, at Γ, in periodic amorphous cells with no surface, which a learned potential quenched or annealed and DFT relaxed. The learned potential PET-MAD searched the bonds, and r²SCAN+rVV10 repeated a few. The other methods are single points at its structures. A molecule H–Y splits across a bond M–X, to give M–Y and X–H. It reacts, with no second one to help it, and energies have no zero-point term. A top is a path's highest saddle, and its barrier counts from the lowest minimum found before it, inside the film. A lowest value is among the few bonds that DFT repeated, and a typical one is a mean over about three near the potential's median. Energies over the free gas include the strain of making room in a cell of fixed volume, which a surface would spare, and which can outweigh the bonds' own energies in a dense film or for a large molecule. At a metal, Y usually ends among several cations, of which M is only one and needn't be the nearest, so a film's different bonds can give much the same products. In a silicate X may have no second Si, so that the reaction there cuts no bridge between two Si. These reactions missed our thin check against measurements: the lowest energies of reaction were about 1.1 eV (530%) too low, the measured ones lay between our lowest and typical ones, and one of three orders was wrong. In small molecules all four functionals put such tops about 0.2 eV (15%) under CCSD(T)'s, so their agreement doesn't bound the error. A typical value is also unsure by about 0.2 eV (11 to 27%), from the choice of bonds. In films with a metal, a harder search moved values by up to 0.4 eV (about half their size), and a large molecule's typical ones by far more."], "members": [{"member": "Si–CH₃", "r²SCAN+rVV10": 1.22, "r²SCAN": 1.34, "rev-vdW-DF2": 1.27, "PBE0-D3(BJ)": 1.38}, {"member": "Si–O", "r²SCAN+rVV10": 0.51, "r²SCAN": 0.64, "rev-vdW-DF2": 0.57, "PBE0-D3(BJ)": 0.65}], "agreement": {"margin": 0.1, "all methods": {"on_each_member's_sign": {"agree": 2, "disagree": 0}, "on_each_pair's_order": {"agree": 1, "disagree": 0}}, "r²SCAN against r²SCAN+rVV10": {"on_each_member's_sign": {"agree": 2, "disagree": 0}, "on_each_pair's_order": {"agree": 1, "disagree": 0}, "mean_difference": 0.125, "mean_absolute_difference_as_percent_of_the_mean_size": 14.5, "mean_absolute_difference_in_changes_between_members_as_percent_of_their_mean_size": 1.4}, "rev-vdW-DF2 against r²SCAN+rVV10": {"on_each_member's_sign": {"agree": 2, "disagree": 0}, "on_each_pair's_order": {"agree": 1, "disagree": 0}, "mean_difference": 0.055, "mean_absolute_difference_as_percent_of_the_mean_size": 6.4, "mean_absolute_difference_in_changes_between_members_as_percent_of_their_mean_size": 1.4}, "PBE0-D3(BJ) against r²SCAN+rVV10": {"on_each_member's_sign": {"agree": 2, "disagree": 0}, "on_each_pair's_order": {"agree": 1, "disagree": 0}, "mean_difference": 0.15, "mean_absolute_difference_as_percent_of_the_mean_size": 17.3, "mean_absolute_difference_in_changes_between_members_as_percent_of_their_mean_size": 2.8}}}, {"quantity": "the barrier at the bond with the lowest top, in eV", "methods_and_checks": ["Plane-wave PAW DFT in VASP 6.6.1, at Γ, in periodic amorphous cells with no surface, which a learned potential quenched or annealed and DFT relaxed. The learned potential PET-MAD searched the bonds, and r²SCAN+rVV10 repeated a few. The other methods are single points at its structures. A molecule H–Y splits across a bond M–X, to give M–Y and X–H. It reacts, with no second one to help it, and energies have no zero-point term. A top is a path's highest saddle, and its barrier counts from the lowest minimum found before it, inside the film. A lowest value is among the few bonds that DFT repeated, and a typical one is a mean over about three near the potential's median. Energies over the free gas include the strain of making room in a cell of fixed volume, which a surface would spare, and which can outweigh the bonds' own energies in a dense film or for a large molecule. At a metal, Y usually ends among several cations, of which M is only one and needn't be the nearest, so a film's different bonds can give much the same products. In a silicate X may have no second Si, so that the reaction there cuts no bridge between two Si. These reactions missed our thin check against measurements: the lowest energies of reaction were about 1.1 eV (530%) too low, the measured ones lay between our lowest and typical ones, and one of three orders was wrong. In small molecules all four functionals put such tops about 0.2 eV (15%) under CCSD(T)'s, so their agreement doesn't bound the error. A typical value is also unsure by about 0.2 eV (11 to 27%), from the choice of bonds. In films with a metal, a harder search moved values by up to 0.4 eV (about half their size), and a large molecule's typical ones by far more."], "members": [{"member": "Si–CH₃", "r²SCAN+rVV10": 1.64, "r²SCAN": 1.65, "rev-vdW-DF2": 1.64, "PBE0-D3(BJ)": 1.73}, {"member": "Si–O", "r²SCAN+rVV10": 0.93, "r²SCAN": 0.95, "rev-vdW-DF2": 0.94, "PBE0-D3(BJ)": 1.0}], "agreement": {"margin": 0.1, "all methods": {"on_each_member's_sign": {"agree": 2, "disagree": 0}, "on_each_pair's_order": {"agree": 1, "disagree": 0}}, "r²SCAN against r²SCAN+rVV10": {"on_each_member's_sign": {"agree": 2, "disagree": 0}, "on_each_pair's_order": {"agree": 1, "disagree": 0}, "mean_difference": 0.015, "mean_absolute_difference_as_percent_of_the_mean_size": 1.2, "mean_absolute_difference_in_changes_between_members_as_percent_of_their_mean_size": 1.4}, "rev-vdW-DF2 against r²SCAN+rVV10": {"on_each_member's_sign": {"agree": 2, "disagree": 0}, "on_each_pair's_order": {"agree": 1, "disagree": 0}, "mean_difference": 0.005, "mean_absolute_difference_as_percent_of_the_mean_size": 0.4, "mean_absolute_difference_in_changes_between_members_as_percent_of_their_mean_size": 1.4}, "PBE0-D3(BJ) against r²SCAN+rVV10": {"on_each_member's_sign": {"agree": 2, "disagree": 0}, "on_each_pair's_order": {"agree": 1, "disagree": 0}, "mean_difference": 0.08, "mean_absolute_difference_as_percent_of_the_mean_size": 6.2, "mean_absolute_difference_in_changes_between_members_as_percent_of_their_mean_size": 2.8}}}, {"quantity": "the lowest energy of reaction, in eV", "methods_and_checks": ["Plane-wave PAW DFT in VASP 6.6.1, at Γ, in periodic amorphous cells with no surface, which a learned potential quenched or annealed and DFT relaxed. The learned potential PET-MAD searched the bonds, and r²SCAN+rVV10 repeated a few. The other methods are single points at its structures. A molecule H–Y splits across a bond M–X, to give M–Y and X–H. It reacts, with no second one to help it, and energies have no zero-point term. A top is a path's highest saddle, and its barrier counts from the lowest minimum found before it, inside the film. A lowest value is among the few bonds that DFT repeated, and a typical one is a mean over about three near the potential's median. Energies over the free gas include the strain of making room in a cell of fixed volume, which a surface would spare, and which can outweigh the bonds' own energies in a dense film or for a large molecule. At a metal, Y usually ends among several cations, of which M is only one and needn't be the nearest, so a film's different bonds can give much the same products. In a silicate X may have no second Si, so that the reaction there cuts no bridge between two Si. These reactions missed our thin check against measurements: the lowest energies of reaction were about 1.1 eV (530%) too low, the measured ones lay between our lowest and typical ones, and one of three orders was wrong. In small molecules all four functionals put such tops about 0.2 eV (15%) under CCSD(T)'s, so their agreement doesn't bound the error. A typical value is also unsure by about 0.2 eV (11 to 27%), from the choice of bonds. In films with a metal, a harder search moved values by up to 0.4 eV (about half their size), and a large molecule's typical ones by far more."], "members": [{"member": "Si–CH₃", "r²SCAN+rVV10": -1.66, "r²SCAN": -1.77, "rev-vdW-DF2": -1.5, "PBE0-D3(BJ)": -1.48}, {"member": "Si–O", "r²SCAN+rVV10": -0.98, "r²SCAN": -0.92, "rev-vdW-DF2": -0.89, "PBE0-D3(BJ)": -0.91}], "agreement": {"margin": 0.1, "all methods": {"on_each_member's_sign": {"agree": 2, "disagree": 0}, "on_each_pair's_order": {"agree": 1, "disagree": 0}}, "r²SCAN against r²SCAN+rVV10": {"on_each_member's_sign": {"agree": 2, "disagree": 0}, "on_each_pair's_order": {"agree": 1, "disagree": 0}, "mean_difference": -0.025, "mean_absolute_difference_as_percent_of_the_mean_size": 6.4, "mean_absolute_difference_in_changes_between_members_as_percent_of_their_mean_size": 25.0}, "rev-vdW-DF2 against r²SCAN+rVV10": {"on_each_member's_sign": {"agree": 2, "disagree": 0}, "on_each_pair's_order": {"agree": 1, "disagree": 0}, "mean_difference": 0.125, "mean_absolute_difference_as_percent_of_the_mean_size": 9.5, "mean_absolute_difference_in_changes_between_members_as_percent_of_their_mean_size": 10.3}, "PBE0-D3(BJ) against r²SCAN+rVV10": {"on_each_member's_sign": {"agree": 2, "disagree": 0}, "on_each_pair's_order": {"agree": 1, "disagree": 0}, "mean_difference": 0.125, "mean_absolute_difference_as_percent_of_the_mean_size": 9.5, "mean_absolute_difference_in_changes_between_members_as_percent_of_their_mean_size": 16.2}}}, {"quantity": "a typical top over the free gas, in eV", "methods_and_checks": ["Plane-wave PAW DFT in VASP 6.6.1, at Γ, in periodic amorphous cells with no surface, which a learned potential quenched or annealed and DFT relaxed. The learned potential PET-MAD searched the bonds, and r²SCAN+rVV10 repeated a few. The other methods are single points at its structures. A molecule H–Y splits across a bond M–X, to give M–Y and X–H. It reacts, with no second one to help it, and energies have no zero-point term. A top is a path's highest saddle, and its barrier counts from the lowest minimum found before it, inside the film. A lowest value is among the few bonds that DFT repeated, and a typical one is a mean over about three near the potential's median. Energies over the free gas include the strain of making room in a cell of fixed volume, which a surface would spare, and which can outweigh the bonds' own energies in a dense film or for a large molecule. At a metal, Y usually ends among several cations, of which M is only one and needn't be the nearest, so a film's different bonds can give much the same products. In a silicate X may have no second Si, so that the reaction there cuts no bridge between two Si. These reactions missed our thin check against measurements: the lowest energies of reaction were about 1.1 eV (530%) too low, the measured ones lay between our lowest and typical ones, and one of three orders was wrong. In small molecules all four functionals put such tops about 0.2 eV (15%) under CCSD(T)'s, so their agreement doesn't bound the error. A typical value is also unsure by about 0.2 eV (11 to 27%), from the choice of bonds. In films with a metal, a harder search moved values by up to 0.4 eV (about half their size), and a large molecule's typical ones by far more."], "members": [{"member": "Si–CH₃", "note": "It's over 3 bonds.", "r²SCAN+rVV10": 1.38, "r²SCAN": 1.5, "rev-vdW-DF2": 1.41, "PBE0-D3(BJ)": 1.56}, {"member": "Si–O", "note": "It's over 3 bonds. A doubt at one of them: The path's stretches weren't all joined by saddles' own descents, so it may have a further hump.", "r²SCAN+rVV10": 0.95, "r²SCAN": 1.09, "rev-vdW-DF2": 0.98, "PBE0-D3(BJ)": 1.12}], "agreement": {"margin": 0.1, "all methods": {"on_each_member's_sign": {"agree": 2, "disagree": 0}, "on_each_pair's_order": {"agree": 1, "disagree": 0}}, "r²SCAN against r²SCAN+rVV10": {"on_each_member's_sign": {"agree": 2, "disagree": 0}, "on_each_pair's_order": {"agree": 1, "disagree": 0}, "mean_difference": 0.13, "mean_absolute_difference_as_percent_of_the_mean_size": 11.2, "mean_absolute_difference_in_changes_between_members_as_percent_of_their_mean_size": 4.7}, "rev-vdW-DF2 against r²SCAN+rVV10": {"on_each_member's_sign": {"agree": 2, "disagree": 0}, "on_each_pair's_order": {"agree": 1, "disagree": 0}, "mean_difference": 0.03, "mean_absolute_difference_as_percent_of_the_mean_size": 2.6, "mean_absolute_difference_in_changes_between_members_as_percent_of_their_mean_size": 0.0}, "PBE0-D3(BJ) against r²SCAN+rVV10": {"on_each_member's_sign": {"agree": 2, "disagree": 0}, "on_each_pair's_order": {"agree": 1, "disagree": 0}, "mean_difference": 0.175, "mean_absolute_difference_as_percent_of_the_mean_size": 15.0, "mean_absolute_difference_in_changes_between_members_as_percent_of_their_mean_size": 2.3}}}, {"quantity": "a typical barrier, in eV", "methods_and_checks": ["Plane-wave PAW DFT in VASP 6.6.1, at Γ, in periodic amorphous cells with no surface, which a learned potential quenched or annealed and DFT relaxed. The learned potential PET-MAD searched the bonds, and r²SCAN+rVV10 repeated a few. The other methods are single points at its structures. A molecule H–Y splits across a bond M–X, to give M–Y and X–H. It reacts, with no second one to help it, and energies have no zero-point term. A top is a path's highest saddle, and its barrier counts from the lowest minimum found before it, inside the film. A lowest value is among the few bonds that DFT repeated, and a typical one is a mean over about three near the potential's median. Energies over the free gas include the strain of making room in a cell of fixed volume, which a surface would spare, and which can outweigh the bonds' own energies in a dense film or for a large molecule. At a metal, Y usually ends among several cations, of which M is only one and needn't be the nearest, so a film's different bonds can give much the same products. In a silicate X may have no second Si, so that the reaction there cuts no bridge between two Si. These reactions missed our thin check against measurements: the lowest energies of reaction were about 1.1 eV (530%) too low, the measured ones lay between our lowest and typical ones, and one of three orders was wrong. In small molecules all four functionals put such tops about 0.2 eV (15%) under CCSD(T)'s, so their agreement doesn't bound the error. A typical value is also unsure by about 0.2 eV (11 to 27%), from the choice of bonds. In films with a metal, a harder search moved values by up to 0.4 eV (about half their size), and a large molecule's typical ones by far more."], "members": [{"member": "Si–CH₃", "note": "It's over 3 bonds.", "r²SCAN+rVV10": 1.86, "r²SCAN": 1.88, "rev-vdW-DF2": 1.86, "PBE0-D3(BJ)": 2.01}, {"member": "Si–O", "note": "It's over 3 bonds. A doubt at one of them: The path's stretches weren't all joined by saddles' own descents, so it may have a further hump.", "r²SCAN+rVV10": 1.41, "r²SCAN": 1.44, "rev-vdW-DF2": 1.38, "PBE0-D3(BJ)": 1.49}], "agreement": {"margin": 0.1, "all methods": {"on_each_member's_sign": {"agree": 2, "disagree": 0}, "on_each_pair's_order": {"agree": 1, "disagree": 0}}, "r²SCAN against r²SCAN+rVV10": {"on_each_member's_sign": {"agree": 2, "disagree": 0}, "on_each_pair's_order": {"agree": 1, "disagree": 0}, "mean_difference": 0.025, "mean_absolute_difference_as_percent_of_the_mean_size": 1.5, "mean_absolute_difference_in_changes_between_members_as_percent_of_their_mean_size": 2.2}, "rev-vdW-DF2 against r²SCAN+rVV10": {"on_each_member's_sign": {"agree": 2, "disagree": 0}, "on_each_pair's_order": {"agree": 1, "disagree": 0}, "mean_difference": -0.015, "mean_absolute_difference_as_percent_of_the_mean_size": 0.9, "mean_absolute_difference_in_changes_between_members_as_percent_of_their_mean_size": 6.7}, "PBE0-D3(BJ) against r²SCAN+rVV10": {"on_each_member's_sign": {"agree": 2, "disagree": 0}, "on_each_pair's_order": {"agree": 1, "disagree": 0}, "mean_difference": 0.115, "mean_absolute_difference_as_percent_of_the_mean_size": 7.0, "mean_absolute_difference_in_changes_between_members_as_percent_of_their_mean_size": 15.6}}}, {"quantity": "a typical energy of reaction, in eV", "methods_and_checks": ["Plane-wave PAW DFT in VASP 6.6.1, at Γ, in periodic amorphous cells with no surface, which a learned potential quenched or annealed and DFT relaxed. The learned potential PET-MAD searched the bonds, and r²SCAN+rVV10 repeated a few. The other methods are single points at its structures. A molecule H–Y splits across a bond M–X, to give M–Y and X–H. It reacts, with no second one to help it, and energies have no zero-point term. A top is a path's highest saddle, and its barrier counts from the lowest minimum found before it, inside the film. A lowest value is among the few bonds that DFT repeated, and a typical one is a mean over about three near the potential's median. Energies over the free gas include the strain of making room in a cell of fixed volume, which a surface would spare, and which can outweigh the bonds' own energies in a dense film or for a large molecule. At a metal, Y usually ends among several cations, of which M is only one and needn't be the nearest, so a film's different bonds can give much the same products. In a silicate X may have no second Si, so that the reaction there cuts no bridge between two Si. These reactions missed our thin check against measurements: the lowest energies of reaction were about 1.1 eV (530%) too low, the measured ones lay between our lowest and typical ones, and one of three orders was wrong. In small molecules all four functionals put such tops about 0.2 eV (15%) under CCSD(T)'s, so their agreement doesn't bound the error. A typical value is also unsure by about 0.2 eV (11 to 27%), from the choice of bonds. In films with a metal, a harder search moved values by up to 0.4 eV (about half their size), and a large molecule's typical ones by far more."], "members": [{"member": "Si–CH₃", "note": "It's over 3 bonds.", "r²SCAN+rVV10": -1.53, "r²SCAN": -1.62, "rev-vdW-DF2": -1.36, "PBE0-D3(BJ)": -1.36}, {"member": "Si–O", "note": "It's over 3 bonds.", "r²SCAN+rVV10": -0.06, "r²SCAN": 0.1, "rev-vdW-DF2": 0.07, "PBE0-D3(BJ)": 0.12}], "agreement": {"margin": 0.1, "all methods": {"on_each_member's_sign": {"agree": 1, "disagree": 0, "too_close_to_tell": 1}, "on_each_pair's_order": {"agree": 1, "disagree": 0}}, "r²SCAN against r²SCAN+rVV10": {"on_each_member's_sign": {"agree": 1, "disagree": 0, "too_close_to_tell": 1}, "on_each_pair's_order": {"agree": 1, "disagree": 0}, "mean_difference": 0.035, "mean_absolute_difference_as_percent_of_the_mean_size": 15.7, "mean_absolute_difference_in_changes_between_members_as_percent_of_their_mean_size": 17.0}, "rev-vdW-DF2 against r²SCAN+rVV10": {"on_each_member's_sign": {"agree": 1, "disagree": 0, "too_close_to_tell": 1}, "on_each_pair's_order": {"agree": 1, "disagree": 0}, "mean_difference": 0.15, "mean_absolute_difference_as_percent_of_the_mean_size": 18.9, "mean_absolute_difference_in_changes_between_members_as_percent_of_their_mean_size": 2.7}, "PBE0-D3(BJ) against r²SCAN+rVV10": {"on_each_member's_sign": {"agree": 1, "disagree": 0, "too_close_to_tell": 1}, "on_each_pair's_order": {"agree": 1, "disagree": 0}, "mean_difference": 0.175, "mean_absolute_difference_as_percent_of_the_mean_size": 22.0, "mean_absolute_difference_in_changes_between_members_as_percent_of_their_mean_size": 0.7}}}]}